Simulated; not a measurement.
{"formula": "Ba8IrAu3", "space_group": "C222", "property": "orbital make-up of the electronic states", "method": {"name": "r²SCAN, with Löwdin's projections of the states", "program": "our DFT code", "known_error": "In our tests on 61 crystals, our DFT code and VASP agreed within 0.05 eV on a centre and 1 point on a share nine times in ten, but another choice of orbitals often changes a share by 10 to 60% of itself, and typically moves a centre by 0.1 eV, or by 0.3 for an early metal's d and 0.7 for a metal's p."}, "notes": ["Our DFT code projects the states on free atoms' orbitals, made orthogonal by Löwdin's method, and our own script averages over energy, so counts and shares are approximate.", "A shell's centre is the mean energy of the middle 80% of its filled states, over all its element's atoms, and its marks are the means around their 10% and 90% points. Its count includes its share of the bonds, so a formally empty shell has one too.", "Energies are from the Fermi level, and states are counted down to −12 eV, or −17 for Ba 5p. A shell may have gaps between its marks, so its centre is a mean and needn't be a level. Weight in a distant band can pull a mark far out, and the centre too.", "Densities of states are of both spins, and are converged to about 5%, except beside narrow peaks and in dips. Those at the Fermi level are averaged over about 0.1 eV, so beside a steep edge they take in its tail.", "The rest of the states lies in shells that aren't named, such as most elements' outer s, or in no orbital, as between the atoms. Most metals' empty p shells aren't projected on, so their neighbours' counts and shares take in part of that weight.", "The empty d shell of Ba is projected on for the shares, and not for the counts.", "The d shell of Ba is wide enough to take in part of the neighbours' states, so its weight at the Fermi level can be too high.", "These states are calculated without spin–orbit coupling, which would split Au 5d, Ba 5p and Ir 5d."], "values": {"filled_shells": {"Ba 5p": {"electrons_per_atom": 6.0, "centre_eV": -14.4, "lower_mark_eV": -14.7, "upper_mark_eV": -14.2}, "Ir 5d": {"electrons_per_atom": 8.9, "centre_eV": -2.01, "lower_mark_eV": -2.1, "upper_mark_eV": -1.8}, "Au 5d": {"electrons_per_atom": 9.8, "centre_eV": -4.85, "lower_mark_eV": -5.0, "upper_mark_eV": -4.8}}, "states_at_the_fermi_level_per_eV_per_atom": 0.55, "mean_states_per_eV_per_atom_in_ranges_from_the_fermi_level": {"−1.5 to 0 eV": 0.56, "−0.3 to 0 eV": 0.5, "0 to 0.3 eV": 0.76, "0 to 1.5 eV": 1.38}, "shares_at_the_fermi_level_percent": {"Ba 5d": 64, "Ir 5d": 1, "Au 5d": 1, "the rest": 34}, "states_at_the_fermi_level_per_eV_per_atom_of_its_element": {"Ba 5d": 0.53, "Ir 5d": 0.072, "Au 5d": 0.014}}, "structure": {"cell": {"a": 9.215, "b": 13.503, "c": 9.314}, "sites": [["Ba", "4g", 0, 0.2247, 0], ["Ba", "4h", 0, 0.2412, 0.5], ["Ba", "8l", 0.2323, 0.0074, 0.2335], ["Ir", "2a", 0, 0, 0], ["Au", "2d", 0, 0, 0.5], ["Au", "4k", 0.25, 0.25, 0.2515]], "relaxed_in": "r²SCAN", "starting_structure": "a calculated one from the Alexandria database"}, "ground_state": {"method": "r²SCAN", "program": "our DFT code", "energy_above_hull_meV_per_atom": 0, "magnetic_order": "none"}, "notes_on_the_results": {"notes": ["Within 1.5 eV of the Fermi level the density of states, per eV and atom and averaged over about 0.1 eV, is highest (2.07) at +1.10 eV. Unaveraged, it is under 0.002, as in a gap or a very light band, from about −1.78 to −1.48 eV."]}, "run_times": {"this_property": ["Our DFT code, r²SCAN single point with density of states, 2 runs (12 atoms, 100 k-points, 567-point k-mesh for the density of states): 85 s to 1.7 min each on 16 vCPUs (AMD EPYC).", "Of these, the runs added for the analysis of the shells (methods run: r²SCAN) used 23 vCPU-minutes.", "Of these, the runs added for the analysis of the Fermi level (methods run: r²SCAN) used 27 vCPU-minutes.", "A calculation may also rest on runs that weren't added for it."]}}